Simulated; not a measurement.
{"formula": "Zr2Pd9Cu", "space_group": "P4/mmm", "property": "plasma frequency and Fermi velocity", "method": {"name": "r²SCAN", "program": "The DFT code and BoltzTraP2 26.3.1", "known_error": "In our tests on 28 metals, its plasma frequencies missed the measured ones by 13% in the median and were mostly too high, most of all in the magnets Fe and FeSn, at 1.7 and 2.6 times the measured."}, "notes": ["BoltzTraP2 interpolated the bands from 702 irreducible k-points. The sums over the Fermi surface are at 300 K, without spin–orbit coupling. The plasma frequency is Drude's, unscreened. All electrons are taken to have one mean free path λ, which isn't calculated. Correlations that make electrons heavier are left out."], "structure": {"cell": {"a": 3.973, "c": 11.744}, "sites": [["Zr", "2g", 0, 0, 0.3243], ["Pd", "1c", 0.5, 0.5, 0], ["Pd", "2e", 0, 0.5, 0.5], ["Pd", "2h", 0.5, 0.5, 0.332], ["Pd", "4i", 0, 0.5, 0.1621], ["Cu", "1a", 0, 0, 0]], "relaxed_in": "r²SCAN", "starting_structure": "a calculated one from the Alexandria database"}, "values": {"plasma_frequency_eV": 3.65, "rms_fermi_velocity_1e5_m_per_s": 3.97, "resistivity_times_mean_free_path_1e-16_ohm_m2": 18.3, "lowest_plasma_frequency_eV": 1.75, "highest_plasma_frequency_eV": 4.3, "resistivity_times_mean_free_path_along_best_axis_1e-16_ohm_m2": 14.3, "resistivity_times_mean_free_path_along_worst_axis_1e-16_ohm_m2": 40.7}, "ground_state": {"method": "r²SCAN", "program": "dft", "energy_above_hull_meV_per_atom": 12, "magnetic_order": "none"}, "notes_on_the_results": {"notes": ["The plasma frequency is 4.30 eV in the ab plane and 1.75 along c, with a root mean square of 3.65. On their own k-mesh, these sums have 0.50 states per eV and atom at the Fermi level.", "The resistivity times λ is 14.3 × 10⁻¹⁶ Ω m² in the ab plane and 40.7 along c, with a harmonic mean of 18.3."]}, "run_times": {"this_property": ["r²SCAN single point with band energies (12 atoms, 256 k-points, bands at 56 k-points): 25 s on 4 vCPUs (Intel Xeon).", "r²SCAN single point with band energies, 6 runs (12 atoms, 256 k-points): from 12 s (bands at 126 k-points) to 37 s (bands at 702 k-points) on 16 vCPUs, summing to 2.1 min.", "BoltzTraP2, band interpolation and Boltzmann transport, 4 runs (12 atoms): from 6 s (8 bands, 56 irreducible k-points) to 9 s (9 bands, 702 irreducible k-points) on 4 vCPUs (AMD EPYC), summing to 28 s.", "Together these used 37 vCPU-minutes."]}}